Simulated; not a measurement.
{"formula": "Sr2YInS5", "space_group": "Cmc2_1", "property": "dielectric response", "method": {"name": "r²SCAN perturbation theory, at 0 K", "program": "dft", "known_error": "In our tests against measurements, in r²SCAN, electronic permittivities of main-group and closed-shell compounds were typically 4% too high (65 crystals), and static ones from 20 to 40 were 16% off (20, mostly measured at room temperature)."}, "notes": ["The indices and the reflectance, at normal incidence, hold well below the gap and above the vibrations, and the polarisability is by Clausius and Mossotti's relation. A single permittivity is a mean over directions, and the single index and the reflectance follow from the mean electronic permittivity. The principal indices are listed lowest first, and the birefringence is their spread.", "Tensors have x along a and y in the plane of a and b, and a Born tensor is that of the atom at its site's listed position, with a row for each direction of the field. An element's sites are numbered in the structure's order.", "The listed frequencies are harmonic, at Γ and transverse, with each degenerate set given once. Stability away from Γ wasn't calculated.", "The static permittivity is for a cell that keeps its shape, so it leaves out any part from a piezoelectric strain.", "The remaining notes are on the crystal's structure and ground state.", "The gap in r²SCAN is typically 20 to 30% too narrow, by our tests."], "caution": "Some of these results are doubtful; see the notes after them.", "structure": {"cell": {"a": 4.039, "b": 17.176, "c": 12.698}, "sites": [["Sr", "4a", 0, 0.1121, 0], ["Sr", "4a", 0, 0.1388, 0.3823], ["Y", "4a", 0, 0.2134, 0.6734], ["In", "4a", 0, 0.4722, 0.2364], ["S", "4a", 0, 0.052, 0.6291], ["S", "4a", 0, 0.2846, 0.0284], ["S", "4a", 0, 0.3162, 0.3161], ["S", "4a", 0, 0.3691, 0.6879], ["S", "4a", 0, 0.4918, 0.9191]], "relaxed_in": "r²SCAN", "starting_structure": "a calculated one from the Alexandria database"}, "values": {"static_permittivity": 23.8, "electronic_permittivity": 5.48, "ionic_permittivity": 18.4, "refractive_index": 2.34, "principal_refractive_indices": [2.318, 2.351, 2.356], "birefringence": 0.038, "reflectance_below_the_gap": 0.161, "electronic_polarisability_Å3_per_formula_unit": 31.5, "static_permittivity_tensor": [[13.8, 0, 0], [0, 35.8, 0], [0, 0, 22.0]], "electronic_permittivity_tensor": [[5.53, 0, 0], [0, 5.55, 0], [0, 0, 5.37]], "born_charges_e": [{"site": "Sr1", "mean": 2.56, "tensor": [[2.32, 0, 0], [0, 2.59, 0.07], [0, 0.22, 2.77]]}, {"site": "Sr2", "mean": 2.57, "tensor": [[2.49, 0, 0], [0, 2.54, -0.13], [0, 0.11, 2.68]]}, {"site": "Y", "mean": 3.67, "tensor": [[4.34, 0, 0], [0, 3.86, -0.08], [0, -0.13, 2.8]]}, {"site": "In", "mean": 3.11, "tensor": [[2.94, 0, 0], [0, 3.79, -0.2], [0, -0.07, 2.61]]}, {"site": "S1", "mean": -2.16, "tensor": [[-2.53, 0, 0], [0, -2.37, -0.04], [0, 0.07, -1.58]]}, {"site": "S2", "mean": -2.56, "tensor": [[-3.12, 0, 0], [0, -1.96, 0.09], [0, 0, -2.59]]}, {"site": "S3", "mean": -2.55, "tensor": [[-2.74, 0, 0], [0, -2.59, -0.05], [0, -0.03, -2.33]]}, {"site": "S4", "mean": -2.55, "tensor": [[-1.86, 0, 0], [0, -3.63, -0.13], [0, -0.31, -2.17]]}, {"site": "S5", "mean": -2.09, "tensor": [[-1.83, 0, 0], [0, -2.24, -0.16], [0, 0.01, -2.18]]}], "infrared_active_frequencies_cm-1": [15, 51, 59, 75, 75, 76, 82, 87, 94, 95, 96, 110, 116, 121, 127, 138, 139, 158, 160, 168, 175, 176, 185, 192, 202, 203, 219, 222, 223, 224, 226, 252, 262, 268, 279, 279, 296, 299, 300, 316, 349, 369], "permittivity_that_each_adds": [2.77, 6.74, 0.14, 0.06, 0.17, 0.14, 0.01, 0.16, 0.61, 0.0, 0.24, 0.0, 0.18, 0.6, 0.0, 0.39, 0.4, 0.14, 0.48, 0.44, 0.15, 0.9, 0.03, 1.37, 0.05, 0.57, 0.15, 0.43, 0.36, 0.17, 0.01, 0.07, 0.03, 0.0, 0.13, 0.01, 0.0, 0.04, 0.01, 0.13, 0.09, 0.0], "other_optical_frequencies_cm-1": [52, 68, 85, 91, 143, 167, 194, 221, 317], "highest_polar_longitudinal_frequency_cm-1": 370}, "ground_state": {"method": "r²SCAN", "program": "dft", "energy_above_hull_meV_per_atom": 14, "magnetic_order": "none"}, "notes_on_the_results": {"notes": ["Of the 18.4 that the ions add to the mean permittivity, 6.74 comes from the vibration at 51 cm⁻¹ (kinetic energy 74% In, 13% Sr and 12% S) and 2.77 from that at 15 cm⁻¹ (74% In and 17% Sr). The polar vibrations' mean frequency, weighted by what each adds and taken over inverse squares, is 35 cm⁻¹.", "The lowest optical vibration's kinetic energy is 74% In and 17% Sr, and the highest one's 77% S and 23% In.", "The lowest frequency is too near zero to tell whether the crystal would distort, since for such a vibration a real one under 20 cm⁻¹ can't be told from an imaginary one."]}, "run_times": {"this_property": ["r²SCAN DFPT Γ-point phonons, permittivity and Born charges with their ground state (18 atoms, 40 k-points, further k-points of its own for the field's response): 72 s on 16 vCPUs (AMD EPYC).", "r²SCAN DFPT Γ-point phonons with their ground state (18 atoms, 144 k-points): 4.6 min on 16 vCPUs (Intel Xeon).", "Together these used 93 vCPU-minutes."]}}